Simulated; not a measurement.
{"formula": "Nb2VRu5", "space_group": "Pbam", "property": "orbital make-up of the electronic states", "method": {"name": "r²SCAN, with Löwdin's projections of the states", "program": "our DFT code", "known_error": "In our tests on 61 crystals, our DFT code and VASP agreed within 0.05 eV on a centre and 1 point on a share nine times in ten, but another choice of orbitals often changes a share by 10 to 60% of itself, and typically moves a centre by 0.1 eV, or by 0.3 for an early metal's d and 0.7 for a metal's p."}, "notes": ["Our DFT code projects the states on free atoms' orbitals, made orthogonal by Löwdin's method, and our own script averages over energy, so counts and shares are approximate.", "A shell's centre is the mean energy of the middle 80% of its filled states, over all its element's atoms, and its marks are the means around their 10% and 90% points. Its count includes its share of the bonds, so a formally empty shell has one too.", "Energies are from the Fermi level, and states are counted down to −12 eV, or −17 for Nb 4d and V 3d. A shell may have gaps between its marks, so its centre is a mean and needn't be a level. Weight in a distant band can pull a mark far out, and the centre too.", "Densities of states are of both spins, and are converged to about 5%, except beside narrow peaks and in dips. Those at the Fermi level are averaged over about 0.1 eV, so beside a steep edge they take in its tail.", "The rest of the states lies in shells that aren't named, such as most elements' outer s, or in no orbital, as between the atoms. Most metals' empty p shells aren't projected on, so their neighbours' counts and shares take in part of that weight."], "structure": {"cell": {"a": 5.342, "b": 10.343, "c": 4.228}, "sites": [["Nb", "4g", 0.1521, 0.3583, 0], ["V", "2b", 0, 0, 0.5], ["Ru", "2d", 0, 0.5, 0.5], ["Ru", "4g", 0.171, 0.1052, 0], ["Ru", "4h", 0.1206, 0.7682, 0.5]], "relaxed_in": "r²SCAN", "starting_structure": "a calculated one from the Alexandria database"}, "values": {"filled_shells": {"Nb 4d": {"electrons_per_atom": 4.0, "centre_eV": -3.29, "lower_mark_eV": -5.2, "upper_mark_eV": -1.0}, "V 3d": {"electrons_per_atom": 3.7, "centre_eV": -2.64, "lower_mark_eV": -4.6, "upper_mark_eV": -0.7}, "Ru 4d": {"electrons_per_atom": 7.3, "centre_eV": -2.92, "lower_mark_eV": -4.9, "upper_mark_eV": -0.9}}, "states_at_the_fermi_level_per_eV_per_atom": 0.37, "mean_states_per_eV_per_atom_in_ranges_from_the_fermi_level": {"−1.5 to 0 eV": 0.88, "−0.3 to 0 eV": 0.45, "0 to 0.3 eV": 0.47, "0 to 1.5 eV": 0.98}, "shares_at_the_fermi_level_percent": {"Ru 4d": 63, "Nb 4d": 13, "V 3d": 11, "the rest": 13}, "states_at_the_fermi_level_per_eV_per_atom_of_its_element": {"Nb 4d": 0.2, "V 3d": 0.33, "Ru 4d": 0.38}}, "ground_state": {"method": "r²SCAN", "program": "our DFT code", "energy_above_hull_meV_per_atom": 0, "magnetic_order": "none"}, "notes_on_the_results": {"notes": ["Within 1.5 eV of the Fermi level the density of states, per eV and atom and averaged over about 0.1 eV, is highest (1.75) at +1.25 eV. Within 1.5 eV of the Fermi level it is lowest (0.37) at the Fermi level."]}, "run_times": {"this_property": ["Our DFT code, r²SCAN single point with density of states (16 atoms, 252 k-points, 1,344-point k-mesh for the density of states): 60 s on 16 vCPUs (AMD EPYC)."]}}